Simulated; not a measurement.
{"formula": "ThCdAsN", "space_group": "R-3m", "property": "band gap", "method": {"name": "HSE06, without phonons or spin–orbit coupling, but for the values that name the coupling", "program": "dft", "known_error": "In our tests on 150 semiconductors to which it gave 1 to 4 eV, HSE06 missed the measured gap by 0.3 eV on average, and was up to about 1 eV too narrow in ionic ones."}, "notes": ["The change that spin–orbit coupling makes to the gap is from HSE06 made self-consistent with it.", "In our tests on 16 gaps under 4 eV, HSE06 with the coupling was 0.2 eV narrower than measured on average, and it can be 1 eV narrower in an ionic crystal.", "Coordinates of k are in the reciprocal axes of the conventional cell."], "values": {"band_gap_eV": 1.1, "gap_type": "indirect", "valence_top_at": "zone-boundary point k = (0, 0, 1.5)", "conduction_bottom_at": "Γ", "least_direct_gap_eV": 1.25, "least_direct_gap_at": "Γ", "band_gap_with_spin_orbit_eV": 0.96, "least_direct_gap_with_spin_orbit_eV": 1.14}, "structure": {"cell": {"a": 4.192, "c": 33.016}, "sites": [["Th", "6c", 0, 0, 0.1238], ["Cd", "6c", 0, 0, 0.3041], ["As", "6c", 0, 0, 0.3927], ["N", "6c", 0, 0, 0.1933]], "relaxed_in": "r²SCAN", "starting_structure": "a calculated one from the Alexandria database"}, "ground_state": {"method": "r²SCAN", "program": "dft", "energy_above_hull_meV_per_atom": 22, "band_gap_eV": 0.78, "band_gap_with_spin_orbit_eV": 0.68, "magnetic_order": "none"}, "notes_on_the_results": {"notes": ["At their nearest, the two edges' k-points lie 0.29 Å⁻¹ apart.", "The remaining notes are on the crystal's structure and ground state.", "The crystal lies 22 meV per atom above another structure of this formula, one from our own calculations in space group P4/nmm."]}, "run_times": {"this_property": ["HSE06 single point with band energies, 2 runs (8 atoms): 6 s (25 k-points, bands at 1 k-point) and 40 s (100 k-points, bands at 2 k-points) on 16 vCPUs.", "HSE06+SOC single point with band energies (8 atoms, 25 k-points, bands at 1 k-point): 71 s on 16 vCPUs (Intel Xeon).", "Together these used 31 vCPU-minutes."]}}